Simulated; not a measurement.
{"defect": "interstitial O", "place": "0.4 Å into the Si from interface 1, Si(001) under SiO₂", "stack": "SiO₂ on Si(001)", "series": ["interstitial O in a stack of SiO₂ on Si(001), by its depth at interface 1, Si(001) under SiO₂"], "model": "The clean cell has 258 atoms and is 12.2 × 12.2 Å in the plane. It repeats 18 Å of Si and 12 Å of amorphous SiO₂, with no vacuum. In the plane the Si has r²SCAN's lattice constant (a = 5.444 Å). The film is one small, fully bonded network of about 2.3 g/cm³, which stands in for the glass. The channel's atoms with one, two and three bonds to O number 2, 6 and 2 at interface 1, and 4, 5 and 2 at interface 2. The cell is one of 48 networks that were annealed by switching bonds under a model of springs, with six H atoms on chosen sorts of site. The learned potential PET-MAD relaxed the lowest, and r²SCAN chose among eight for a low energy, a clean gap, a small field in the channel and a usual density. The cell was aged until 47 anneals and pushes with PET-MAD proposed nothing that r²SCAN put 0.01 eV lower. r²SCAN then relaxed its atoms and its period. A real interface has many local structures, and this is only one.", "method": "Plane-wave PAW DFT in our DFT code, with waves that fade out about a cutoff of 510 eV and end at 561, the one k-point (¼, ¼, ¼) and 0.01 eV of Gaussian smearing. The meta-GGA r²SCAN and the screened hybrid HSE06 each relaxed all the atoms, at a fixed lattice. The learned potential PET-MAD, which knows no charge, relaxed 122 starts near this site and proposed 13 forms. Rough neutral single points, and then the relaxed states' orbitals, suggested which charges could be stable with the Fermi level between about -1.6 and 2.7 eV on HSE06's scale below. No charge past ±4 was tried, nor past ±2 in a cell that differs from the clean one only by an O atom or an added H. r²SCAN relaxed the likeliest forms, and some that were built by rule, with the charge +2, +1, 0, −1 or −2. In each charge that it held, it also relaxed any new form among the lowest two that another learned potential found from those forms and 32 or more distortions. That search had two rounds, whose starts and forms are counted together, repeats included. The second had more and other distortions, and handed up to twice as many forms to r²SCAN. HSE06 relaxed the lowest of them and further starts, with the charge +2, +1, 0, −1 or −2. Each charge's lowest state was then solved again, in every functional, with a free spin and a search for lower electronic states. A charge counts only if it stays at the defect. Its periodic images are removed by this study's own solution of Komsa and Pasquarello's model, with a Gaussian charge and a fitted dipole between layers of calculated permittivity, lined up at the far atoms. As a check, HSE06 relaxed each state again in a cell of twice the area, without that search. A layer's band edges are calculated apart, in the same functional on a k-mesh, and lined up by the potential at its inner atoms. They are the bulk material's, and lack a thin layer's confinement, though a monolayer's are those of the lone sheet. A crystal's have r²SCAN's shift from spin–orbit coupling, which nothing else has, and a glass's lie in the tails of its bands. No energy has vibrations or temperature.", "known_errors": "Against 10 measured levels of dangling bonds at Si and SiC under SiO₂, HSE06 was 0.58 eV off on average (28% of the gap). That failed our check, as it did no better between like cases than predicting no change. On Si its +1/0 levels were on average 0.31 eV too low (28%), and its 0/−1 levels 0.13 eV too high (12%). On SiC those of a C adatom over a second-layer C, which may not be the measured centre, were 2.01 eV too high (62%). Against 46 measured levels of main-group defects in bulk crystals, placed in the middle of such stacks' channels, HSE06 gave a value for 43, and was 0.13 eV off on average (7% of the gap). That missed our marks, but beat predicting no change between like cases. Against 24 measured levels of transition metals placed likewise, HSE06 was 0.18 eV off on average (13% of the gap). That passed our check. Against 9 measured levels in insulators, which are less surely assigned, HSE06 gave a value for 7, and was 0.54 eV off on average (8% of the insulator's calculated gap), mostly too low. That missed our marks, but beat predicting no change between like cases. Against 36 measured valence offsets at insulators, HSE06 was 0.73 eV off on average (36% of their size), mostly too low. That missed our marks, but beat predicting no change between like cases. HSE06's isotropic hyperfine couplings were a median of 22% from 9 measured ones. That missed our marks, but beat predicting no change between like cases. This stack's HSE06 barrier for holes from Si into amorphous SiO₂, as a mean over its interfaces, is 0.74 eV (17%) under the median of 4 laboratories' measurements. This stack's HSE06 barrier for electrons from the valence edge of Si into amorphous SiO₂, as a mean over its interfaces, is 0.49 eV (12%) under the median of 2 laboratories' measurements. A 4×4 k-mesh moved r²SCAN's formation energies of seven defects by up to 0.03 eV (about 1%) in a stack on Si that is 12 Å wide, and a Si vacancy's by 0.18 eV (about 5%) in one of 11 Å. The search for forms had one round unless the method says two, and it can miss a lower one, above all in a glass. After one round, a harder search put some charge over 0.1 eV lower in r²SCAN in 18 of 70 random defects, by 0.55 eV on average (19% of those formation energies) and up to 1.3. After two, a third round did so in 8 of 50 others, by 0.47 eV on average (23% of those formation energies) and up to 1.0. A state with fewer than two unpaired electrons had our DFT code's light search for lower electronic states, and its standard one lowered none of 180 such states. In 139 defects, VASP's r²SCAN levels on the same structures differed by 0.02 eV on average (0.8% of the first layer's HSE06 gap).", "notes": ["In HSE06 these atoms have left their sites in the clean stack, by up to 2.7 Å: in charge +2 and +1, Si130 and O181; in charge −1 and −2, Si130. The energies and levels of such a charge include that rearrangement.", "In HSE06's charge −1 and −2 the defect's rebonding has left Si111 short of a bond, about 5 Å away and 2.5 Å into the Si from interface 1, Si(001) under SiO₂. In charge −1 an unpaired electron is centred there. A carrier on such an atom counts as staying at the defect, but the place given and the model of the images don't follow it there. ", "In HSE06's charge +2 and +1 one of the stack's own H atoms has left its bond (Si128–H133), which makes another defect. Its energy and levels include that reaction.", "In HSE06's charge +2 and +1 the added atom has displaced one of the stack's own, which leaves O181 as the interstitial. ", "In HSE06's charge 0 the added atom has pushed one of the stack's own over 2 Å away. The place given is the added atom's, and the trap may lie several Å from it.", "In charge +2 it lies 2.0 Å into the Si from interface 1, Si(001) under SiO₂.", "In charge +1 it lies 2.0 Å into the Si from interface 1, Si(001) under SiO₂.", "At a level outside the gap of Si, one of the two charges would in time give its carrier to those bands. It stays at the defect here, since this thin cell's gap is wider or its own atoms hold it."], "conventions": "Edges, levels and orbitals count from each functional's own valence edge of Si, where that layer comes nearest to the defect. A formation energy has the Fermi level there, and exchanges atoms with O₂ molecules. Atoms keep their numbers in the clean stack. The near atoms' places count from the defect's centre, with z across the layers. Each is at its periodic image nearest that, so a bond may cross the cell's edge. An IAO charge is an atom's charge in our DFT code's intrinsic atomic orbitals. A distortion includes any shift of whole layers against each other, which so small a cell can exaggerate.", "band_edges_eV": {"HSE06": {"Si": {"valence": 0.0, "conduction": 1.13}, "amorphous SiO₂": {"valence": -3.6, "conduction": 3.87}}, "HISS": {"Si": {"valence": 0.0, "conduction": 1.41}, "amorphous SiO₂": {"valence": -4.1, "conduction": 4.45}}, "TASK": {"Si": {"valence": 0.0, "conduction": 1.0}, "amorphous SiO₂": {"valence": -3.39, "conduction": 5.1}}, "r²SCAN": {"Si": {"valence": 0.0, "conduction": 0.76}, "amorphous SiO₂": {"valence": -3.01, "conduction": 3.35}}, "G₀W₀ from HSE06, in the bulk crystal, on HSE06's scale, with no like correction to the defect's levels": {"known_error": "G₀W₀'s edges aren't shown to be better than the hybrids'. It has no vertex terms or vibrations, its gap of Si is 1.41 eV, or 26% over the 1.12 measured at room temperature, and a start from r²SCAN made seven crystals' gaps 6 to 15% narrower.", "Si": {"valence": -0.55, "conduction": 0.86}}}, "lowest held charges as the Fermi level rises through the gap of Si": {"HSE06": ["0"], "HISS": ["0"], "TASK": ["0"], "r²SCAN": ["0"]}, "charge_transition_levels": [{"charges": "+2/+1", "eV": {"HSE06": -0.09, "HISS": -0.01, "TASK": -0.49, "r²SCAN": -0.33}, "against Si": {"under the valence edge": ["HSE06", "HISS", "TASK", "r²SCAN"]}, "in_HSE06": {"both_charges_can_be_the_lowest": false, "mass_weighted_distortion_angstrom_root_u": 3.0, "from the edges of Si, eV": {"over_valence": -0.09, "under_conduction": 1.22}, "from the edges of amorphous SiO₂, eV": {"over_valence": 3.51, "under_conduction": 3.97}, "at the fixed atoms of charge +2": {"vertical_level_eV": 0.38, "relaxation_energy_eV": 0.47}, "eV in a cell of twice the area": -0.16}}, {"charges": "+2/0", "eV": {"HSE06": -1.34, "HISS": -1.28, "TASK": -1.73, "r²SCAN": -1.51}, "against Si": {"under the valence edge": ["HSE06", "HISS", "TASK", "r²SCAN"]}, "in_HSE06": {"both_charges_can_be_the_lowest": true, "mass_weighted_distortion_angstrom_root_u": 16.4, "note": "The two charges differ in their bonds, so the distortion and any relaxation energy include that rebonding, which may have a barrier.", "from the edges of Si, eV": {"over_valence": -1.34, "under_conduction": 2.46}, "from the edges of amorphous SiO₂, eV": {"over_valence": 2.26, "under_conduction": 5.21}, "eV in a cell of twice the area": -1.34}}, {"charges": "+1/0", "eV": {"HSE06": -2.58, "HISS": -2.55, "TASK": -2.97, "r²SCAN": -2.7}, "against Si": {"under the valence edge": ["HSE06", "HISS", "TASK", "r²SCAN"]}, "in_HSE06": {"both_charges_can_be_the_lowest": false, "mass_weighted_distortion_angstrom_root_u": 16.2, "note": "The two charges differ in their bonds, so the distortion and any relaxation energy include that rebonding, which may have a barrier.", "from the edges of Si, eV": {"over_valence": -2.58, "under_conduction": 3.71}, "from the edges of amorphous SiO₂, eV": {"over_valence": 1.02, "under_conduction": 6.46}, "at the fixed atoms of charge +1": {"vertical_level_eV": 1.14, "relaxation_energy_eV": 3.72}, "eV in a cell of twice the area": -2.52}}, {"charges": "0/−1", "eV": {"HSE06": 3.3, "HISS": 3.74, "TASK": 3.13, "r²SCAN": 2.84}, "against Si": {"over the conduction edge": ["HSE06", "HISS", "TASK", "r²SCAN"]}, "in_HSE06": {"both_charges_can_be_the_lowest": false, "mass_weighted_distortion_angstrom_root_u": 13.1, "note": "The two charges differ in their bonds, so the distortion and any relaxation energy include that rebonding, which may have a barrier.", "from the edges of Si, eV": {"over_valence": 3.3, "under_conduction": -2.17}, "from the edges of amorphous SiO₂, eV": {"over_valence": 6.9, "under_conduction": 0.57}, "at the fixed atoms of charge −1": {"vertical_level_eV": 0.33, "relaxation_energy_eV": 2.97}, "eV in a cell of twice the area": 3.32}}, {"charges": "0/−2", "eV": {"HSE06": 2.29, "HISS": 2.69, "TASK": 2.15, "r²SCAN": 1.94}, "against Si": {"over the conduction edge": ["HSE06", "HISS", "TASK", "r²SCAN"]}, "in_HSE06": {"both_charges_can_be_the_lowest": true, "mass_weighted_distortion_angstrom_root_u": 13.9, "note": "The two charges differ in their bonds, so the distortion and any relaxation energy include that rebonding, which may have a barrier.", "from the edges of Si, eV": {"over_valence": 2.29, "under_conduction": -1.17}, "from the edges of amorphous SiO₂, eV": {"over_valence": 5.89, "under_conduction": 1.58}, "eV in a cell of twice the area": 2.29}}, {"charges": "−1/−2", "eV": {"HSE06": 1.29, "HISS": 1.64, "TASK": 1.17, "r²SCAN": 1.05}, "against Si": {"over the conduction edge": ["HSE06", "HISS", "TASK", "r²SCAN"]}, "in_HSE06": {"both_charges_can_be_the_lowest": false, "mass_weighted_distortion_angstrom_root_u": 2.4, "from the edges of Si, eV": {"over_valence": 1.29, "under_conduction": -0.16}, "from the edges of amorphous SiO₂, eV": {"over_valence": 4.89, "under_conduction": 2.59}, "at the fixed atoms of charge −1": {"vertical_level_eV": 1.51, "relaxation_energy_eV": 0.22}, "eV in a cell of twice the area": 1.25}}], "U = E(q+1) + E(q−1) − 2E(q), in eV, by q": {"+1": {"HSE06": -2.49, "HISS": -2.54, "TASK": -2.48, "r²SCAN": -2.37}, "0": {"HSE06": 5.88, "HISS": 6.29, "TASK": 6.1, "r²SCAN": 5.54}, "−1": {"HSE06": -2.01, "HISS": -2.1, "TASK": -1.96, "r²SCAN": -1.79}}, "charge_states": [{"charge": "+2", "formation_energy_eV": {"HSE06": -1.03, "HISS": -1.47, "r²SCAN": -0.85}, "in_HSE06": {"net_spin_moment_mu_B": 0, "atoms": [{"atom": "O259", "bonds_angstrom": {"Si130": 1.619, "Si128": 1.626}, "bond_angles_degrees": [172.0], "iao_charge": -0.86}, {"atom": "Si111", "bonds_angstrom": {"O181": 1.682, "Si102": 2.351, "Si101": 2.356, "Si122": 2.434}, "bond_angles_degrees": [100.0, 101.4, 106.1, 109.7, 111.4, 126.8], "iao_charge": 0.49, "iao_charge_in_the_clean_stack": -0.18}, {"atom": "Si130", "bonds_angstrom": {"H133": 1.454, "O197": 1.584, "O259": 1.619, "O255": 1.813}, "bond_angles_degrees": [100.2, 109.0, 109.8, 110.3, 113.4, 113.8], "iao_charge": 1.55, "iao_charge_in_the_clean_stack": 1.1}, {"atom": "Si120", "bonds_angstrom": {"O181": 1.679, "Si109": 2.342, "Si107": 2.346, "Si126": 2.361}, "bond_angles_degrees": [96.1, 101.2, 105.3, 112.5, 115.0, 126.8], "iao_charge": 0.48, "iao_charge_in_the_clean_stack": -0.2}, {"atom": "Si128", "bonds_angstrom": {"O259": 1.626, "Si117": 2.277, "Si112": 2.369}, "bond_angles_degrees": [114.1, 118.2, 126.7], "iao_charge": 0.83, "iao_charge_in_the_clean_stack": 0.69}, {"atom": "H133", "bonds_angstrom": {"Si130": 1.454}, "iao_charge": -0.12, "iao_charge_in_the_clean_stack": -0.1}, {"atom": "O181", "bonds_angstrom": {"Si120": 1.679, "Si111": 1.682}, "bond_angles_degrees": [139.8], "iao_charge": -0.87, "iao_charge_in_the_clean_stack": -0.89}], "new_bonds_angstrom": {"Si111–O181": 1.68, "Si120–O181": 1.68, "Si128–O259": 1.63, "Si130–H133": 1.45, "Si130–O255": 1.81, "Si130–O259": 1.62}, "broken_bonds_angstrom": {"Si111–Si130": 4.81, "Si120–Si130": 4.29, "Si128–H133": 4.03, "Si128–O181": 3.36, "Si130–O181": 3.72}, "largest_move_of_a_host_atom_angstrom": {"within 5 Å": 3.53, "beyond": 0.64}, "localised_orbitals": [{"eV": 0.32, "spin": "both", "filling": 0.0, "share_on_the_near_atoms": 0.68, "largest_shares": {"Si128": 0.42}}], "included_correction_for_periodic_images_eV": 0.39, "near_atoms_angstrom": {"O259": [-0.36, 0.27, 0.45], "Si128": [-0.33, 1.11, -0.94], "Si130": [-0.32, -0.74, 1.71], "O197": [0.38, -2.1, 1.28], "O181": [1.02, -1.91, -1.56], "H133": [0.32, -0.1, 2.85], "O255": [-2.0, -0.96, 2.35], "Si112": [1.58, 2.05, -1.99], "Si117": [-2.27, 1.02, -2.13], "O195": [-2.47, -2.25, 0.27], "Si120": [-0.4, -2.56, -2.18], "Si111": [2.59, -1.56, -2.04], "O239": [-3.61, 0.22, 0.66], "Si172": [-3.33, -1.27, 1.18], "Si107": [-1.38, -0.82, -3.42], "Si158": [1.06, -3.58, 1.44], "Si101": [2.24, 0.3, -3.44], "Si126": [-2.26, -3.34, -0.95], "Si127": [-4.19, 0.94, -0.74], "Si122": [4.39, -0.71, -0.64], "Si109": [-0.04, -4.54, -3.37], "Si102": [3.52, -3.32, -3.29]}}, "change of HSE06's formation energy in a cell of twice the area, eV": -0.02, "higher_forms_without_the_electronic_search": {"r²SCAN": [{"eV_higher": 0.21, "net_spin_moment_mu_B": 0, "new_bonds_angstrom": {"Si111–O181": 1.96, "Si120–O181": 1.87, "Si128–O259": 1.65, "Si130–H133": 1.45, "Si130–O255": 1.82, "Si130–O259": 1.6}, "broken_bonds_angstrom": {"Si111–Si130": 4.81, "Si120–Si130": 4.33, "Si128–H133": 4.08, "Si130–O181": 3.47}}]}}, {"charge": "+1", "formation_energy_eV": {"HSE06": -1.13, "HISS": -1.48, "r²SCAN": -1.19}, "in_HSE06": {"net_spin_moment_mu_B": 1, "atoms": [{"atom": "O259", "bonds_angstrom": {"Si130": 1.586, "Si128": 1.676}, "bond_angles_degrees": [171.7], "iao_charge": -0.88}, {"atom": "Si128", "bonds_angstrom": {"O259": 1.676, "Si117": 2.322, "Si112": 2.392}, "bond_angles_degrees": [106.0, 108.4, 120.0], "iao_charge": 0.51, "iao_charge_in_the_clean_stack": 0.69}, {"atom": "Si111", "bonds_angstrom": {"O181": 1.675, "Si102": 2.351, "Si101": 2.357, "Si122": 2.439}, "bond_angles_degrees": [99.4, 102.5, 105.8, 109.6, 111.0, 127.4], "iao_charge": 0.5, "iao_charge_in_the_clean_stack": -0.18}, {"atom": "Si130", "bonds_angstrom": {"H133": 1.456, "O259": 1.586, "O197": 1.589, "O255": 1.845}, "bond_angles_degrees": [98.5, 108.6, 111.7, 111.7, 112.6, 113.0], "iao_charge": 1.55, "iao_charge_in_the_clean_stack": 1.1}, {"atom": "Si120", "bonds_angstrom": {"O181": 1.671, "Si109": 2.343, "Si107": 2.347, "Si126": 2.36}, "bond_angles_degrees": [95.5, 100.8, 107.5, 110.5, 115.8, 126.8], "iao_charge": 0.5, "iao_charge_in_the_clean_stack": -0.2}, {"atom": "H133", "bonds_angstrom": {"Si130": 1.456}, "iao_charge": -0.14, "iao_charge_in_the_clean_stack": -0.1}, {"atom": "O181", "bonds_angstrom": {"Si120": 1.671, "Si111": 1.675}, "bond_angles_degrees": [140.9], "iao_charge": -0.87, "iao_charge_in_the_clean_stack": -0.89}], "new_bonds_angstrom": {"Si111–O181": 1.67, "Si120–O181": 1.67, "Si128–O259": 1.68, "Si130–H133": 1.46, "Si130–O255": 1.85, "Si130–O259": 1.59}, "broken_bonds_angstrom": {"Si111–Si130": 4.8, "Si120–Si130": 4.29, "Si128–H133": 3.97, "Si128–O181": 3.9, "Si130–O181": 3.74}, "largest_move_of_a_host_atom_angstrom": {"within 5 Å": 3.58, "beyond": 0.62}, "hirshfeld_spins": {"Si128": 0.58}, "hyperfine_couplings_MHz": [{"atom": "Si128", "isotope": "Si-29", "isotropic": -405.2, "principal_values": [-538.6, -340.5, -336.4]}, {"atom": "Si112", "isotope": "Si-29", "isotropic": -37.6, "principal_values": [-49.1, -33.5, -30.1]}, {"atom": "Si101", "isotope": "Si-29", "isotropic": -28.4, "principal_values": [-39.6, -23.2, -22.3]}, {"atom": "O259", "isotope": "O-17", "isotropic": -20.0, "principal_values": [-36.2, -12.4, -11.4]}], "included_correction_for_periodic_images_eV": 0.13, "near_atoms_angstrom": {"O259": [-0.37, 0.29, 0.48], "Si128": [-0.41, 1.53, -0.64], "Si130": [-0.3, -0.73, 1.7], "O197": [0.39, -2.1, 1.29], "O181": [1.03, -1.96, -1.57], "H133": [0.31, -0.15, 2.88], "Si117": [-2.16, 1.03, -2.09], "Si112": [1.52, 2.04, -1.95], "O255": [-2.01, -0.96, 2.35], "O195": [-2.48, -2.27, 0.28], "Si120": [-0.4, -2.55, -2.19], "Si111": [2.59, -1.55, -2.05], "O239": [-3.61, 0.22, 0.64], "Si172": [-3.33, -1.26, 1.17], "Si107": [-1.41, -0.8, -3.4], "Si158": [1.06, -3.57, 1.43], "Si101": [2.22, 0.34, -3.41], "Si126": [-2.25, -3.35, -0.96], "Si127": [-4.13, 0.95, -0.78], "Si122": [4.39, -0.7, -0.66], "Si109": [-0.04, -4.54, -3.37], "Si102": [3.52, -3.32, -3.3]}}, "change of HSE06's formation energy in a cell of twice the area, eV": -0.08, "higher_forms_without_the_electronic_search": {"r²SCAN": [{"eV_higher": 0.24, "net_spin_moment_mu_B": 1, "new_bonds_angstrom": {"Si120–O181": 1.7, "Si128–O259": 1.67, "Si130–H133": 1.45, "Si130–O255": 1.84, "Si130–O259": 1.6}, "broken_bonds_angstrom": {"Si111–Si130": 5.13, "Si120–Si130": 4.34, "Si128–H133": 4.08, "Si130–O181": 3.22}}]}}, {"charge": "0", "formation_energy_eV": {"HSE06": -3.71, "HISS": -4.03, "r²SCAN": -3.88}, "in_HSE06": {"net_spin_moment_mu_B": 0, "atoms": [{"atom": "O259", "bonds_angstrom": {"Si130": 1.617, "Si128": 1.644}, "bond_angles_degrees": [140.4], "iao_charge": -0.89}, {"atom": "Si111", "bonds_angstrom": {"O181": 1.634, "Si122": 2.313, "Si102": 2.337, "Si101": 2.347}, "bond_angles_degrees": [92.3, 106.7, 109.8, 112.4, 115.9, 117.9], "iao_charge": 0.49, "iao_charge_in_the_clean_stack": -0.18}, {"atom": "Si130", "bonds_angstrom": {"O181": 1.604, "O259": 1.617, "O197": 1.618, "Si120": 2.358}, "bond_angles_degrees": [104.5, 105.6, 106.2, 109.9, 113.6, 116.8], "iao_charge": 1.48, "iao_charge_in_the_clean_stack": 1.1}, {"atom": "Si128", "bonds_angstrom": {"H133": 1.485, "O259": 1.644, "Si117": 2.317, "Si112": 2.348}, "bond_angles_degrees": [102.3, 108.5, 109.4, 109.5, 113.4, 113.7], "iao_charge": 0.69, "iao_charge_in_the_clean_stack": 0.69}, {"atom": "O181", "bonds_angstrom": {"Si130": 1.604, "Si111": 1.634}, "bond_angles_degrees": [148.8], "iao_charge": -0.91, "iao_charge_in_the_clean_stack": -0.89}], "new_bonds_angstrom": {"Si111–O181": 1.63, "Si128–O259": 1.64, "Si130–O259": 1.62}, "broken_bonds_angstrom": {"Si111–Si130": 3.12, "Si128–O181": 3.66}, "largest_move_of_a_host_atom_angstrom": {"within 5 Å": 2.3, "beyond": 0.18}, "included_correction_for_periodic_images_eV": 0.0, "near_atoms_angstrom": {"O259": [0.0, 0.0, 0.0], "Si130": [0.5, -1.5, -0.33], "Si128": [-0.17, 1.47, -0.72], "H133": [-0.4, 2.49, 0.33], "O197": [0.53, -2.24, 1.1], "O181": [2.02, -1.47, -0.85], "Si117": [-2.02, 1.13, -2.08], "Si120": [-0.74, -2.55, -2.04], "Si112": [1.66, 2.09, -2.04], "O195": [-2.6, -2.36, 0.39], "O239": [-3.53, 0.17, 0.66], "Si107": [-1.42, -0.76, -3.38], "Si172": [-3.39, -1.31, 1.31], "O255": [-2.58, -1.17, 2.69], "Si111": [3.06, -1.36, -2.1], "Si127": [-3.92, 0.98, -0.73], "Si158": [1.14, -3.7, 1.4], "Si101": [2.29, 0.37, -3.49], "Si122": [4.76, -0.57, -0.74], "Si102": [3.54, -3.31, -3.3]}}, "change of HSE06's formation energy in a cell of twice the area, eV": -0.02, "higher_forms_without_the_electronic_search": {"r²SCAN": [{"eV_higher": 2.58, "net_spin_moment_mu_B": 0, "new_bonds_angstrom": {"Si130–O259": 1.59, "Si172–O259": 1.77}, "broken_bonds_angstrom": {"Si111–Si130": 3.79}}, {"eV_higher": 3.14, "net_spin_moment_mu_B": 0, "new_bonds_angstrom": {"Si111–O181": 1.68, "Si120–O181": 1.67, "Si128–O259": 1.75, "Si130–H133": 1.46, "Si130–O255": 1.88, "Si130–O259": 1.57}, "broken_bonds_angstrom": {"Si111–Si130": 4.79, "Si120–Si130": 4.27, "Si128–H133": 3.9, "Si128–O181": 4.26, "Si130–O181": 3.73}}]}}, {"charge": "−1", "formation_energy_eV": {"HSE06": -0.41, "HISS": -0.3, "r²SCAN": -1.04}, "in_HSE06": {"net_spin_moment_mu_B": 1, "atoms": [{"atom": "O259", "bonds_angstrom": {"Si130": 1.592, "Si172": 1.759}, "bond_angles_degrees": [144.3], "iao_charge": -0.93}, {"atom": "Si111", "bonds_angstrom": {"Si102": 2.324, "Si122": 2.332, "Si101": 2.344}, "bond_angles_degrees": [105.5, 111.7, 113.0], "iao_charge": -0.09, "iao_charge_in_the_clean_stack": -0.18}, {"atom": "Si130", "bonds_angstrom": {"O259": 1.592, "O197": 1.621, "O181": 1.63, "Si120": 2.379}, "bond_angles_degrees": [102.6, 104.0, 106.1, 113.6, 114.8, 115.5], "iao_charge": 1.48, "iao_charge_in_the_clean_stack": 1.1}], "new_bonds_angstrom": {"Si130–O259": 1.59, "Si172–O259": 1.76}, "broken_bonds_angstrom": {"Si111–Si130": 3.72}, "largest_move_of_a_host_atom_angstrom": {"within 5 Å": 1.24, "beyond": 0.16}, "hirshfeld_spins": {"Si111": 0.51}, "hyperfine_couplings_MHz": [{"atom": "Si111", "isotope": "Si-29", "isotropic": -293.8, "principal_values": [-424.5, -228.8, -228.0]}, {"atom": "Si94", "isotope": "Si-29", "isotropic": -36.6, "principal_values": [-46.6, -32.1, -31.1]}, {"atom": "Si116", "isotope": "Si-29", "isotropic": -17.4, "principal_values": [-26.5, -13.4, -12.2]}, {"atom": "Si122", "isotope": "Si-29", "isotropic": 19.8, "principal_values": [12.5, 22.5, 24.5]}], "localised_orbitals": [{"eV": 0.39, "spin": "up", "filling": 1.0, "share_on_the_near_atoms": 0.55, "largest_shares": {"Si111": 0.26, "Si120": 0.05, "Si94": 0.04, "Si116": 0.04}}], "included_correction_for_periodic_images_eV": 0.1, "near_atoms_angstrom": {"O181": [0.64, 0.06, -0.25], "Si130": [-0.19, -1.3, 0.05], "Si128": [-0.06, 1.48, -0.75], "O259": [-1.62, -0.79, 0.54], "H133": [-0.31, 2.4, 0.39], "O197": [0.67, -2.12, 1.15], "Si117": [-2.03, 1.06, -1.96], "Si120": [-0.74, -2.54, -1.91], "Si112": [1.66, 2.19, -2.12], "Si172": [-3.16, -1.28, 1.22], "Si107": [-1.44, -0.8, -3.31], "Si111": [2.87, -1.45, -2.05], "O239": [-3.79, 0.21, 0.73], "O255": [-2.64, -1.23, 2.78], "Si158": [1.16, -3.63, 1.36], "O195": [-2.92, -2.8, 0.54], "Si101": [2.24, 0.34, -3.42], "Si127": [-4.03, 0.94, -0.69], "Si122": [4.56, -0.62, -0.67], "Si102": [3.54, -3.3, -3.29]}}, "change of HSE06's formation energy in a cell of twice the area, eV": 0.0}, {"charge": "−2", "formation_energy_eV": {"HSE06": 0.88, "HISS": 1.34, "r²SCAN": 0.01}, "in_HSE06": {"net_spin_moment_mu_B": 0, "atoms": [{"atom": "O259", "bonds_angstrom": {"Si130": 1.596, "Si172": 1.744}, "bond_angles_degrees": [146.4], "iao_charge": -0.93}, {"atom": "Si111", "bonds_angstrom": {"Si102": 2.334, "Si122": 2.338, "Si101": 2.359}, "bond_angles_degrees": [97.7, 103.2, 103.8], "iao_charge": -0.34, "iao_charge_in_the_clean_stack": -0.18}, {"atom": "Si130", "bonds_angstrom": {"O259": 1.596, "O197": 1.629, "O181": 1.631, "Si120": 2.366}, "bond_angles_degrees": [102.5, 103.0, 105.8, 114.0, 114.6, 116.8], "iao_charge": 1.46, "iao_charge_in_the_clean_stack": 1.1}], "new_bonds_angstrom": {"Si130–O259": 1.6, "Si172–O259": 1.74}, "broken_bonds_angstrom": {"Si111–Si130": 3.46}, "largest_move_of_a_host_atom_angstrom": {"within 5 Å": 1.27, "beyond": 0.18}, "included_correction_for_periodic_images_eV": 0.28, "near_atoms_angstrom": {"O181": [0.59, 0.13, -0.14], "Si130": [-0.21, -1.28, 0.07], "Si128": [-0.07, 1.51, -0.75], "O259": [-1.64, -0.81, 0.58], "O197": [0.66, -2.11, 1.17], "H133": [-0.32, 2.5, 0.33], "Si117": [-2.04, 1.06, -1.96], "Si120": [-0.74, -2.52, -1.87], "Si112": [1.67, 2.15, -2.15], "Si111": [2.63, -1.55, -1.9], "Si172": [-3.19, -1.29, 1.22], "Si107": [-1.41, -0.79, -3.3], "O239": [-3.81, 0.2, 0.72], "Si158": [1.14, -3.63, 1.36], "O255": [-2.68, -1.24, 2.8], "Si101": [2.31, 0.26, -3.38], "O195": [-2.98, -2.81, 0.53], "Si127": [-4.05, 0.92, -0.71], "Si122": [4.48, -0.68, -0.75], "Si102": [3.55, -3.2, -3.26]}}, "change of HSE06's formation energy in a cell of twice the area, eV": -0.04}], "to_add_to_HSE06's_formation_energies_eV": {"with O from amorphous SiO₂ that is in equilibrium with the element Si": 4.29}, "agreement_of_the_functionals": {"formation_energies_of_one_sign": "5 of 5"}, "run_times": ["r²SCAN relaxation in our DFT code (258 atoms): 66 s on 16 vCPUs (AMD EPYC).", "search of the defect's forms with the learned potential PET-MAD, 2 runs (259 atoms): 543 to 885 s each on 16 vCPUs (Intel Xeon).", "r²SCAN single point with a search for lower states in our DFT code (258 atoms): 119 s on 16 vCPUs (AMD EPYC).", "r²SCAN rough single points on the proposed forms in our DFT code, 3 runs (259 atoms): 56 to 125 s each on 16 vCPUs (AMD EPYC 9755, Intel Xeon 6975P-C).", "r²SCAN relaxation in our DFT code, 15 runs (258 to 259 atoms): 12 to 23 s each on one H100.", "relaxations with a learned potential, and not DFT, 5 runs (259 atoms): 8 to 14 s each on one shared H100.", "r²SCAN single point with a search for lower states in our DFT code, 5 runs (259 atoms): 12 to 13 s each on one H100.", "HSE06 relaxation in our DFT code, 11 runs (258 to 517 atoms): 15 to 81 s each on one H100.", "HSE06 single point with a search for lower states in our DFT code (258 atoms): 34 s on one H200.", "HSE06 single point with a search for lower states in our DFT code, 9 runs (259 atoms): 35 to 55 s each on one H100.", "HISS single point with a search for lower states in our DFT code, 5 runs (259 atoms): 48 to 50 s each on one H100.", "HISS single point with a search for lower states in our DFT code (258 atoms): 60 s on one H200.", "TASK single point with a search for lower states in our DFT code, 5 runs (259 atoms): 12 to 15 s each on one H100.", "TASK single point with a search for lower states in our DFT code (258 atoms): 103 s on 16 vCPUs (AMD EPYC).", "HSE06 relaxation in our DFT code (516 atoms): 35 s on one H200."]}